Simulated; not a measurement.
{"formula": "Ca2Cu3Si2", "space_group": "C2/m", "property": "electric field gradients and quadrupole couplings", "method": {"name": "r²SCAN", "program": "dft", "known_error": "In our tests on 74 crystals, 83 quadrupole couplings of various elements lay typically 10% from the measured ones, and within 25% four times in five, though small ones can be far off."}, "notes": ["The gradients are for atoms at rest. Vzz is the tensor's principal value of largest size. A coupling is the size of eQVzz/h, for the isotope's tabulated quadrupole moment Q (Stone, IAEA, INDC(NDS)-0833, 2021). A site's number counts its element's sites in the structure's order."], "caution": "Some of these results are doubtful; see the notes after them.", "structure": {"cell": {"a": 10.691, "b": 3.917, "c": 6.842, "beta": 120.34}, "sites": [["Ca", "4i", 0.3645, 0, 0.2433], ["Cu", "2a", 0, 0, 0], ["Cu", "4i", 0.1515, 0, 0.4219], ["Si", "4i", 0.3632, 0, 0.7966]], "relaxed_in": "r²SCAN", "starting_structure": "a calculated one from the Alexandria database"}, "values": {"sites": {"Ca": {"Vzz_1e21_V_per_m2": 2.88, "asymmetry": 0.33, "isotope": "43Ca", "quadrupole_coupling_size_MHz": 2.84, "highest_NQR_line_MHz": 0.602}, "Cu1": {"Vzz_1e21_V_per_m2": 2.52, "asymmetry": 0.57, "Vzz_axis": "at 79° to its shortest bond (to Si)", "isotope": "63Cu", "quadrupole_coupling_size_MHz": 13.4, "highest_NQR_line_MHz": 7.06}, "Cu2": {"Vzz_1e21_V_per_m2": 1.62, "asymmetry": 0.06, "Vzz_axis": "at 72° to its shortest bond (to Si)", "isotope": "63Cu", "quadrupole_coupling_size_MHz": 8.62, "highest_NQR_line_MHz": 4.31}, "Si": {"Vzz_1e21_V_per_m2": 2.55, "asymmetry": 0.1}}}, "ground_state": {"method": "r²SCAN", "program": "dft", "energy_above_hull_meV_per_atom": 68, "magnetic_order": "none"}, "notes_on_the_results": {"notes": ["By Löwdin's projections, Cu1's d orbitals hold 9.68 electrons, and dxy + dx²−y² − (dxz + dyz)/2 − dz² is −0.11, with z along the axis of Vzz; Cu2's d orbitals hold 9.73 electrons, and dxy + dx²−y² − (dxz + dyz)/2 − dz² is −0.06, with z along the axis of Vzz. These counts move charge from anions to cations, so they compare only between sites with like neighbours, and to about 0.03 electron. A positive imbalance makes Vzz more positive, but uneven p orbitals, which aren't counted, often outweigh it.", "At Ca and Si, a coarser mesh of k-points may change the gradient by up to a quarter, or by 0.04 × 10²¹ V/m² where it is small."]}, "run_times": {"this_property": ["r²SCAN single point with electric field gradients, 2 runs (7 atoms): 16 s (1,536 k-points) and 33 s (3,600 k-points) on 16 vCPUs (AMD EPYC).", "r²SCAN single point (7 atoms, 800 k-points): 15 s on 16 vCPUs (AMD EPYC).", "Together these used 17 vCPU-minutes."]}}